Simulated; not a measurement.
{"formula": "Pt2SbTe2", "space_group": "P6_3/mmc", "property": "electric field gradients and quadrupole couplings", "method": {"name": "r²SCAN+rVV10", "program": "dft", "known_error": "These runs use's own PAW data, which differ from the ground state's."}, "notes": ["The gradients are for atoms at rest. Vzz is the tensor's principal value of largest size. A coupling is the size of eQVzz/h, for the isotope's tabulated quadrupole moment Q (Stone, IAEA, INDC(NDS)-0833, 2021).", "Spin–orbit coupling is left out, which can move the gradients at and beside Pt, Sb and Te. In our tests it moved some heavy elements' by next to nothing, and Bi's in Bi₂Se₃ by over half.", "We haven't compared a gradient at Pt with measurement, so the known error doesn't cover it."], "caution": "Some of these results are doubtful; see the notes after them.", "values": {"sites": {"Pt": {"Vzz_1e21_V_per_m2": 5.36, "asymmetry": 0.0, "Vzz_axis": "along c (towards a neighbouring Pt)"}, "Sb": {"Vzz_1e21_V_per_m2": 11.3, "asymmetry": 0.0, "isotope": "121Sb", "quadrupole_coupling_size_MHz": 148, "highest_NQR_line_MHz": 44.5}, "Te": {"Vzz_1e21_V_per_m2": -4.37, "asymmetry": 0.0}}}, "structure": {"cell": {"a": 4.091, "c": 16}, "sites": [["Pt", "4e", 0, 0, 0.1608], ["Sb", "2c", "1/3", "2/3", 0.25], ["Te", "4f", "1/3", "2/3", 0.5807]], "relaxed_in": "r²SCAN+rVV10", "starting_structure": "a calculated one from the Alexandria database"}, "ground_state": {"method": "r²SCAN+rVV10", "program": "dft", "energy_above_hull_meV_per_atom": 31, "magnetic_order": "none"}, "notes_on_the_results": {"notes": ["By Löwdin's projections in the DFT code, Pt's d orbitals hold 9.02 electrons, and dxy + dx²−y² − (dxz + dyz)/2 − dz² is −0.05, with z along the axis of Vzz. These counts move charge from anions to cations, so they compare only between sites with like neighbours, and to about 0.03 electron. A positive imbalance makes Vzz more positive, but uneven p orbitals, which aren't counted, often outweigh it.", "The gradient at Pt is what is left of large parts that cancel.", "At Sb and Te, a coarser mesh of k-points may change the gradient by up to a quarter, or by 0.04 × 10²¹ V/m² where it is small."]}, "run_times": {"this_property": ["r²SCAN+rVV10 single point with electric field gradients (10 atoms, 2,000 k-points): 70 s on 4 vCPUs (Intel Xeon).", "r²SCAN+rVV10 single point with electric field gradients on a coarser k-mesh as a check (10 atoms, 1,024 k-points): 1.8 min on 4 vCPUs (Intel Xeon).", "r²SCAN+rVV10 single point (10 atoms, 576 k-points): 30 s on 4 vCPUs (AMD EPYC).", "Together these used 14 vCPU-minutes."]}}